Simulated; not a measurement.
{"formula": "Cd(OH)2", "space_group": "P-3m1", "property": "band gap", "method": {"name": "HSE06, without phonons or spin–orbit coupling, but for the values that name the coupling", "program": "dft", "known_error": "In our tests on 31 oxides and halides of Zn, Cd, Ga, In, Ge, Sn or Sb, HSE06's gap was nearly always narrower than the measured one, by 0.55 eV on average."}, "structure": {"cell": {"a": 3.502, "c": 4.568}, "sites": [["Cd", "1a", 0, 0, 0], ["O", "2d", "1/3", "2/3", 0.2418], ["H", "2d", "1/3", "2/3", 0.4532]], "relaxed_in": "r²SCAN+rVV10", "starting_structure": "a calculated one from the Materials Project"}, "values": {"band_gap_eV": 3.43, "gap_type": "indirect", "valence_top_at": "M", "conduction_bottom_at": "Γ", "least_direct_gap_eV": 3.85, "least_direct_gap_at": "Γ", "band_gap_with_spin_orbit_eV": 3.43}, "measured": ["Measured on Cd(OH)2 (P-3m1): band gap 4.45 eV (nanostructure, 40 nm, optical absorption)."], "ground_state": {"method": "r²SCAN+rVV10", "program": "dft", "energy_above_hull_meV_per_atom": 0, "band_gap_eV": 2.24, "magnetic_order": "none"}, "notes_on_the_results": {"notes": ["Spin–orbit coupling doesn't change the gap in r²SCAN on this structure, and so is taken not to change HSE06's."]}, "run_times": {"this_property": ["HSE06 single point with band energies (5 atoms, 240 k-points, bands at 1 k-point): 8 s on 16 vCPUs (AMD EPYC).", "r²SCAN single point, 2 runs (5 atoms): 3 s (240 k-points) and 5 s (864 k-points) on 4 vCPUs (AMD EPYC).", "r²SCAN single point with band energies, 2 runs (5 atoms, 240 k-points): 3 s (bands at 8 k-points) and 5 s (bands at 131 k-points) on 4 vCPUs (AMD EPYC).", "r²SCAN+SOC single point with band energies (5 atoms, 240 k-points, with a search for the band edges over many further k-points): 7 s on 4 vCPUs (AMD EPYC).", "Together these used 3.7 vCPU-minutes.", "Of these, the runs added for a study of the band edges with spin–orbit coupling (methods run: r²SCAN, r²SCAN+SOC) used 92 vCPU-seconds.", "A calculation may also rest on runs that weren't added for it."]}}